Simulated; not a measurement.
{"formula": "HfMn6Sn6", "space_group": "P6/mmm", "property": "orbital make-up of the electronic states", "method": {"name": "r²SCAN, with Löwdin's projections of the states", "program": "our DFT code", "known_error": "In our tests on 61 crystals, our DFT code and VASP agreed within 0.05 eV on a centre and 1 point on a share nine times in ten, but another choice of orbitals often changes a share by 10 to 60% of itself, and typically moves a centre by 0.1 eV, or by 0.3 for an early metal's d and 0.7 for a metal's p."}, "notes": ["Our DFT code projects the states on free atoms' orbitals, made orthogonal by Löwdin's method, and our own script averages over energy, so counts and shares are approximate.", "A shell's centre is the mean energy of the middle 80% of its filled states, over all its element's atoms, and its marks are the means around their 10% and 90% points. Its count includes its share of the bonds, so a formally empty shell has one too.", "Energies are from the Fermi level, and states are counted down to −12 eV, or −17 for Hf 5d, Sn 5s and Sn 5p. A shell may have gaps between its marks, so its centre is a mean and needn't be a level. Weight in a distant band can pull a mark far out, and the centre too.", "Densities of states are of both spins, and are converged to about 5%, except beside narrow peaks and in dips. Those at the Fermi level are averaged over about 0.1 eV, so beside a steep edge they take in its tail.", "The rest of the states lies in shells that aren't named, such as most elements' outer s, or in no orbital, as between the atoms. Most metals' empty p shells aren't projected on, so their neighbours' counts and shares take in part of that weight.", "These states are calculated without spin–orbit coupling, which would split Hf 5d and Sn 5p.", "The remaining notes are on the crystal's structure and ground state.", "r²SCAN can give a metal moments that are too large, or that the real one lacks, and can choose the wrong order.", "r²SCAN's large moments on Mn made several metals' volumes over 5% too large in our tests."], "structure": {"cell": {"a": 5.544, "c": 9.123}, "sites": [["Hf", "1a", 0, 0, 0], ["Mn", "6i", 0.5, 0, 0.2449], ["Sn", "2c", "1/3", "2/3", 0], ["Sn", "2d", "1/3", "2/3", 0.5], ["Sn", "2e", 0, 0, 0.3279]], "relaxed_in": "r²SCAN", "starting_structure": "a calculated one from the Materials Project"}, "values": {"filled_shells": {"Hf 5d": {"electrons_per_atom": 3.2, "centre_eV": -2.01, "lower_mark_eV": -6.5, "upper_mark_eV": -0.4}, "Mn 3d": {"electrons_per_atom": 5.7, "centre_eV": -2.72, "lower_mark_eV": -4.3, "upper_mark_eV": -0.8}, "Sn 5s": {"electrons_per_atom": 1.5, "centre_eV": -7.78, "lower_mark_eV": -10.3, "upper_mark_eV": -3.0}, "Sn 5p": {"electrons_per_atom": 3.0, "centre_eV": -3.4, "lower_mark_eV": -7.2, "upper_mark_eV": -0.9}}, "states_at_the_fermi_level_per_eV_per_atom": 0.77, "mean_states_per_eV_per_atom_in_ranges_from_the_fermi_level": {"−1.5 to 0 eV": 0.62, "−0.3 to 0 eV": 0.57, "0 to 0.3 eV": 0.72, "0 to 1.5 eV": 0.54}, "shares_at_the_fermi_level_percent": {"Mn 3d": 67, "Sn 5p": 16, "Hf 5d": 7, "Sn 5s": 3, "the rest": 8}, "states_at_the_fermi_level_per_eV_per_atom_of_its_element": {"Hf 5d": 0.7, "Mn 3d": 1.11, "Sn 5s": 0.048, "Sn 5p": 0.26}}, "ground_state": {"method": "r²SCAN", "program": "our DFT code", "energy_above_hull_meV_per_atom": 13, "magnetic_order": "antiferromagnetic"}, "notes_on_the_results": {"notes": ["Within 1.5 eV of the Fermi level the density of states, per eV and atom and averaged over about 0.1 eV, is highest (0.84) at the upper end of that range. Within 1.5 eV of the Fermi level it is lowest (0.29) at +0.50 eV."]}, "run_times": {"this_property": ["Our DFT code, r²SCAN single point with density of states (26 atoms, 192 k-points, 784-point k-mesh for the density of states, spin-polarised): 2.5 min on 16 vCPUs (AMD EPYC)."]}}